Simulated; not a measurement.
{"formula": "HfSiO4", "space_group": "I4_1/amd", "property": "a dopant's or impurity's charge states, levels and formation energy", "of": {"defect": "Mn on Hf's site"}, "series": ["Guests on Hf's site in HfSiO4 (I4_1/amd)", "Mn on Hf's site in different crystals"], "results": {"r²SCAN": {"method": {"name": "r²SCAN supercell at one k-point, searched from several starting structures in PBEsol, corrected for its size, and set against HSE06's band edges, with the energies of the states that are stable or nearly so from a larger supercell of 252 atoms", "program": "VASP 6.6.1 for the supercells and the alignment of the band edges, and our DFT code for the host's permittivities, gap in HSE06 and competing phases, with our own scripts for the search, the relaxations and the size correction", "known_error": "As it's run here, against 45 measured levels of 3d metals on a site (19 in Si or Ge), this method was 0.21 eV off on average, or 17% of the gap (101% at worst), and mostly too high, where guessing mid-gap is 24% off. Any that it didn't find in the gap (8) count as at its edge. That missed our pass mark, since it often mistook the change from one guest to another. As it's run here, 30 levels of 3d metals were 0.19 eV from measured ones on average, or 22% of their mean depth, and mostly too high. Any that it didn't find in the gap (1) count as at its edge. The tests of the method as it's run here weren't blind: the calculation, and our rules for which values count, were refined after results on those cases had been seen, though nothing was fitted to them. With earlier builds and no larger supercell, a blind test passed our mark on 28 levels of Ti to Cu, nearly all in tetrahedral semiconductors, whose depths were 0.18 eV from measured ones on average (21% of the mean depth), though both in gaps of over 3.5 eV were 0.8 eV too high. Formation energies were checked only for 8 interstitial 3d metals in Si, and were 0.43 eV (16%) from measured ones on average, and mostly too low.", "formation_energies": "They are VASP's, all lowered by 0.13 eV, which is our DFT code's difference from it on single points at a charge of −2, each with its own elements. That is because VASP's PAW files here are lighter. At a charge of +1 the shifted energy still lies about 0.27 eV above our DFT code's."}, "values": {"host_band_gap_in_HSE06_eV": 7.25, "stable_charges": [1, 0, -1, -2], "further_charges_may_be_stable": true, "transition_levels": [{"charges": "+1/0", "above_valence_band_eV": null, "below_conduction_band_eV": null}, {"charges": "0/-1", "above_valence_band_eV": 1.8, "below_conduction_band_eV": 5.44}, {"charges": "-1/-2", "above_valence_band_eV": 3.22, "below_conduction_band_eV": 4.02}], "formation_energy_with_fermi_level_at_valence_band_top_eV": {"+1": null, "0": 3.1, "-1": 4.9, "-2": 8.12}, "formation_energy_with_fermi_level_in_mid_gap_eV": 0.88, "growth_for_these_energies": {"favours_the_defect": "most", "chemical_potentials_from_elements_at_0_K_eV": {"Mn": -2.88, "Hf": -8.33}, "in_equilibrium_with": ["solid MnO₂ from the Materials Project", "solid SiO₂ from the Materials Project"]}, "unpaired_electrons": {"+1": 4, "0": 3, "-1": 4, "-2": 5}, "capture_of_a_carrier": {"charge_before": -1, "captures": "electron", "zero_phonon_line_eV": 4.02, "relaxation_energy_eV": 1.24, "mean_phonon_energy_meV": 79, "huang_rhys_factor": 15.7, "classical_barrier_to_nonradiative_capture_eV": 1.56, "emission_peak_if_radiative_eV": 2.78, "emission_width_at_300_K_eV": 0.77}}, "bader_charges": {"method": "Bader's partition of r²SCAN's density in our DFT code, on VASP's structures and spins, in units of e. They are usually much smaller than formal charges.", "by_the_cell's_charge": {"+1": {"guest": 2.06, "atom_that_it_replaces": 2.81, "nearest_neighbours": [{"element": "O", "count": 6, "mean_charge": -1.41, "in_the_perfect_crystal": -1.53}]}, "0": {"guest": 2.06, "atom_that_it_replaces": 2.81, "nearest_neighbours": [{"element": "O", "count": 6, "in_the_perfect_crystal": -1.53}]}, "−1": {"guest": 1.93, "atom_that_it_replaces": 2.81, "nearest_neighbours": [{"element": "O", "count": 6, "mean_charge": -1.5, "in_the_perfect_crystal": -1.53}]}, "−2": {"guest": 1.6, "atom_that_it_replaces": 2.81, "nearest_neighbours": [{"element": "O", "count": 8, "mean_charge": -1.55, "in_the_perfect_crystal": -1.53}]}}}, "second_code": {"method": "Our DFT code repeated the stable states in r²SCAN as single points on VASP's structures and spins, with its own PAW files and its own energies of the elements. It then searched each for a lower electronic state, with the spin free and the atoms held. The structures, the band edges, any change in a larger supercell and any hydrogen-like estimate are taken from the first calculation, so those aren't checked.", "levels_above_valence_band": {"(0/−1)": {"VASP_eV": 1.8, "dft_eV": 1.91}, "(−1/−2)": {"VASP_eV": 3.22, "dft_eV": 3.35, "difference_as_percent_of_the_gap": 1.8}}, "formation_energy_from_the_elements_in_mid_gap": {"VASP_eV": 6.46, "dft_eV": 6.33, "difference_as_percent": -2.1}, "search_by_charge": {"+1": "It found no state more than 0.05 eV lower.", "0": "It found no state more than 0.05 eV lower.", "−1": "It found no state more than 0.05 eV lower.", "−2": "It found no state more than 0.05 eV lower."}}}, "HSE06": {"method": {"name": "HSE06 supercell at one k-point, with the atoms relaxed from where r²SCAN left them after a search in PBEsol, and also from where the other hybrid did, and corrected for its size, with r²SCAN's changes of energy in a larger supercell of 252 atoms", "program": "Our DFT code, after the semilocal runs in VASP 6.6.1, with our own scripts for the search, the relaxations and the size correction", "known_error": "As it's run here, against 45 measured levels of 3d metals on a site (19 in Si or Ge), this method was 0.18 eV off on average, or 16% of the gap (101% at worst), where guessing mid-gap is 24% off. Any that it didn't find in the gap (7) count as at its edge. That missed our pass mark, since it often mistook the change from one guest to another. As it's run here, 30 levels of 3d metals were 0.18 eV from measured ones on average, or 21% of their mean depth. Any that it didn't find in the gap (5) count as at its edge. The tests of the method as it's run here weren't blind: the calculation, and our rules for which values count, were refined after results on those cases had been seen, though nothing was fitted to them."}, "values": {"host_band_gap_eV": 7.25, "stable_charges": null, "transition_levels": [{"charges": "+3/+1", "above_valence_band_eV": null, "below_conduction_band_eV": null}, {"charges": "+1/0", "above_valence_band_eV": null, "below_conduction_band_eV": null}, {"charges": "0/-1", "above_valence_band_eV": null, "below_conduction_band_eV": null}, {"charges": "-1/-2", "above_valence_band_eV": null, "below_conduction_band_eV": null}]}}, "DD-RSH-CAM": {"method": {"name": "DD-RSH-CAM supercell at one k-point, with the atoms relaxed from where r²SCAN left them after a search in PBEsol, and corrected for its size, with r²SCAN's changes of energy in a larger supercell of 252 atoms", "program": "Our DFT code, after the semilocal runs in VASP 6.6.1, with our own scripts for the search, the relaxations and the size correction", "known_error": "As it's run here, against 42 measured levels of 3d metals on a site (19 in Si or Ge), this method was 0.23 eV off on average, or 19% of the gap (89% at worst), where guessing mid-gap is 24% off. Any that it didn't find in the gap (7) count as at its edge. That missed our pass mark, since it often mistook the change from one guest to another. It gave no value for 3 more. As it's run here, 27 levels of 3d metals were 0.44 eV from measured ones on average, or 51% of their mean depth. We count that as a miss. Any that it didn't find in the gap (7) count as at its edge. It gave no value for 3 more, which may be the harder ones. The tests of the method as it's run here weren't blind: the calculation, and our rules for which values count, were refined after results on those cases had been seen, though nothing was fitted to them."}, "values": {"host_band_gap_eV": 8.89, "stable_charges": null, "transition_levels": [{"charges": "+3/+1", "above_valence_band_eV": null, "below_conduction_band_eV": null}, {"charges": "+1/-1", "above_valence_band_eV": null, "below_conduction_band_eV": null}, {"charges": "-1/-2", "above_valence_band_eV": null, "below_conduction_band_eV": null}]}}}, "formation_energy_from_the_elements_in_mid_gap": {"about": "The guest comes from its element at 0 K, and any atom that it replaces returns to its own, so no compound limits their chemical potentials. The Fermi level is in the middle of HSE06's gap, and each method has its own lowest charge there. The elements have r²SCAN's structures and magnetic orders in each method, but for weak moments and moves worth under 0.05 eV, and any change that r²SCAN found in a larger supercell is added in each. Unless it's noted otherwise, the r²SCAN and rev-vdW-DF2 values are VASP's, shifted by our DFT code's difference from it on single points in r²SCAN. The HSE06 value comes from the same code and supercells as its levels, with no dispersion forces. The rev-vdW-DF2 value comes from single points in VASP on r²SCAN's structures and spins, at each charge within 0.5 eV of the lowest in r²SCAN. HSE06's and rev-vdW-DF2's formation energies haven't been checked against measurements.", "r²SCAN": {"program": "VASP, shifted towards our DFT code", "charge": -2, "energy_eV": 6.33}, "HSE06": {"no_value": "It isn't settled in this method."}, "rev-vdW-DF2": {"program": "VASP, shifted towards our DFT code", "charge": -2, "energy_eV": 6.99}, "agreement": {"on_the_sign": "they agree", "spread_eV": 0.66, "spread_as_percent_of_the_mean_size": 10}}, "explaining_quantities": {"about": "These are for the first supercell, and the charges that came out stable, except those whose energy is only an estimate. Each functional relaxes from the last one's structure, and stops once it's predicted to gain under 8 meV more (16 in r²SCAN, after its first step), so distances may be a few hundredths of an Å off its own minimum, or still the last one's. One k-point can split bonds that should be equal, by as much as 6% for a soft centre in a narrow gap, and so a splitting of that size doesn't show a real distortion. A guest's move off its site may be false too. Orbitals are Kohn–Sham ones at the supercell's one k-point, which misses the band edges, and count from that functional's own valence-band top with no correction for the cell's charge, so they aren't transition levels. The nearest atoms needn't all be bonded.", "host_band_edges_on_r²SCAN's_structure_with_the_mean_potentials_aligned": {"r²SCAN": {"valence_band_top_eV": 0.0, "conduction_band_bottom_eV": 5.95}, "HSE06": {"valence_band_top_eV": -0.82, "conduction_band_bottom_eV": 6.43}}, "host_static_permittivity_in_r²SCAN_principal_values": [11.6, 11.6, 11.6], "r²SCAN": {"moments_and_shares": "within VASP's atomic spheres", "nearest_atoms_of_the_replaced_atom_Å": {"O": [2.11, 2.11, 2.11, 2.11, 2.26, 2.26, 2.26, 2.26]}, "by_charge": {"+1": {"is_settled": false, "nearest_atoms_Å": {"O": [1.91, 1.91, 1.95, 1.95, 2.11, 2.12, 2.8], "Si": [2.65]}, "guest_off_its_site_Å": 0.43, "largest_move_of_a_host_atom_Å": 0.18, "the_cell's_moment_μB": 4, "moment_on_the_guest_μB": 2.97, "highest_filled_orbital": {"eV": 0.04, "percent_on_the_guest": 0}, "lowest_empty_orbital": {"eV": 0.2, "percent_on_the_guest": 0}}, "0": {"nearest_atoms_Å": {"O": [1.93, 1.93, 1.95, 1.95, 2.11, 2.12, 2.77], "Si": [2.66]}, "guest_off_its_site_Å": 0.41, "largest_move_of_a_host_atom_Å": 0.18, "the_cell's_moment_μB": 3, "moment_on_the_guest_μB": 3.0, "highest_filled_orbital": {"eV": 0.19, "percent_on_the_guest": 0}, "lowest_empty_orbital": {"eV": 1.2, "percent_on_the_guest": 57}}, "-1": {"nearest_atoms_Å": {"O": [1.99, 1.99, 2.1, 2.12, 2.22, 2.26, 2.56, 2.56]}, "guest_off_its_site_Å": 0.16, "largest_move_of_a_host_atom_Å": 0.16, "the_cell's_moment_μB": 4, "moment_on_the_guest_μB": 3.77, "highest_filled_orbital": {"eV": 0.58, "percent_on_the_guest": 48}, "lowest_empty_orbital": {"eV": 1.73, "percent_on_the_guest": 67}}, "-2": {"nearest_atoms_Å": {"O": [2.16, 2.16, 2.16, 2.16, 2.42, 2.42, 2.42, 2.43]}, "guest_off_its_site_Å": 0.0, "largest_move_of_a_host_atom_Å": 0.16, "the_cell's_moment_μB": 5, "moment_on_the_guest_μB": 4.59, "highest_filled_orbital": {"eV": 2.56, "percent_on_the_guest": 79}, "lowest_empty_orbital": {"eV": 5.96, "percent_on_the_guest": 0}}}}, "HSE06": {"moments_and_shares": "Hirshfeld's and Voronoi's, in our DFT code", "nearest_atoms_of_the_replaced_atom_Å": {"O": [2.12, 2.12, 2.12, 2.12, 2.26, 2.26, 2.26, 2.26]}, "by_charge": {"+3": {"is_settled": false, "nearest_atoms_Å": {"O": [1.85, 1.87, 1.89, 2.02, 2.03, 2.1, 2.58], "Si": [2.69]}, "guest_off_its_site_Å": 0.43, "largest_move_of_a_host_atom_Å": 0.96, "the_cell's_moment_μB": 4, "moment_on_the_guest_μB": 2.96, "highest_filled_orbital": {"eV": -0.05, "percent_on_the_guest": 0}, "lowest_empty_orbital": {"eV": 1.95, "percent_on_the_guest": 1}}, "+1": {"is_settled": false, "nearest_atoms_Å": {"O": [1.88, 1.89, 1.93, 1.93, 2.11, 2.11, 2.8], "Si": [2.63]}, "guest_off_its_site_Å": 0.44, "largest_move_of_a_host_atom_Å": 0.17, "the_cell's_moment_μB": 4, "moment_on_the_guest_μB": 3.0, "highest_filled_orbital": {"eV": 0.04, "percent_on_the_guest": 0}, "lowest_empty_orbital": {"eV": 1.15, "percent_on_the_guest": 0}}, "0": {"is_settled": false, "nearest_atoms_Å": {"O": [1.89, 1.89, 1.93, 1.93, 2.11, 2.12, 2.78], "Si": [2.65]}, "guest_off_its_site_Å": 0.42, "largest_move_of_a_host_atom_Å": 0.17, "the_cell's_moment_μB": 3, "moment_on_the_guest_μB": 3.02, "highest_filled_orbital": {"eV": 0.25, "percent_on_the_guest": 0}, "lowest_empty_orbital": {"eV": 2.46, "percent_on_the_guest": 52}}, "-1": {"is_settled": false, "nearest_atoms_Å": {"O": [1.98, 1.98, 2.1, 2.12, 2.2, 2.22, 2.56, 2.56]}, "guest_off_its_site_Å": 0.18, "largest_move_of_a_host_atom_Å": 0.14, "the_cell's_moment_μB": 4, "moment_on_the_guest_μB": 3.73, "highest_filled_orbital": {"eV": 0.28, "percent_on_the_guest": 22}, "lowest_empty_orbital": {"eV": 3.33, "percent_on_the_guest": 66}}, "-2": {"is_settled": false, "nearest_atoms_Å": {"O": [2.16, 2.16, 2.16, 2.16, 2.41, 2.41, 2.41, 2.42]}, "guest_off_its_site_Å": 0.0, "largest_move_of_a_host_atom_Å": 0.16, "the_cell's_moment_μB": 5, "moment_on_the_guest_μB": 4.6, "highest_filled_orbital": {"eV": 2.04, "percent_on_the_guest": 68}, "lowest_empty_orbital": {"eV": 7.24, "percent_on_the_guest": 0}}}}, "DD-RSH-CAM": {"moments_and_shares": "Hirshfeld's and Voronoi's, in our DFT code", "nearest_atoms_of_the_replaced_atom_Å": {"O": [2.13, 2.13, 2.13, 2.13, 2.26, 2.26, 2.26, 2.26]}, "by_charge": {"+3": {"is_settled": false, "nearest_atoms_Å": {"O": [1.85, 1.88, 1.89, 2.03, 2.03, 2.12, 2.62], "Si": [2.69]}, "guest_off_its_site_Å": 0.45, "largest_move_of_a_host_atom_Å": 0.97, "the_cell's_moment_μB": 4, "moment_on_the_guest_μB": 3.25, "highest_filled_orbital": {"eV": -0.05, "percent_on_the_guest": 0}, "lowest_empty_orbital": {"eV": 4.05, "percent_on_the_guest": 46}}, "+1": {"is_settled": false, "nearest_atoms_Å": {"O": [1.88, 1.88, 1.9, 1.95, 2.15, 2.15, 2.71], "Si": [2.63]}, "guest_off_its_site_Å": 0.46, "largest_move_of_a_host_atom_Å": 0.28, "the_cell's_moment_μB": 4, "moment_on_the_guest_μB": 3.38, "highest_filled_orbital": {"eV": 0.04, "percent_on_the_guest": 0}, "lowest_empty_orbital": {"eV": 3.52, "percent_on_the_guest": 40}}, "-1": {"is_settled": false, "nearest_atoms_Å": {"O": [1.98, 1.98, 2.11, 2.13, 2.18, 2.21, 2.56, 2.56]}, "guest_off_its_site_Å": 0.19, "largest_move_of_a_host_atom_Å": 0.14, "the_cell's_moment_μB": 4, "moment_on_the_guest_μB": 3.79, "highest_filled_orbital": {"eV": 0.17, "percent_on_the_guest": 1}, "lowest_empty_orbital": {"eV": 5.38, "percent_on_the_guest": 70}}, "-2": {"is_settled": false, "nearest_atoms_Å": {"O": [2.18, 2.18, 2.19, 2.19, 2.42, 2.42, 2.42, 2.42]}, "guest_off_its_site_Å": 0.0, "largest_move_of_a_host_atom_Å": 0.16, "the_cell's_moment_μB": 5, "moment_on_the_guest_μB": 4.67, "highest_filled_orbital": {"eV": 0.99, "percent_on_the_guest": 50}, "lowest_empty_orbital": {"eV": 8.87, "percent_on_the_guest": 0}}}}}, "structure": {"host": {"relaxed_in": "r²SCAN", "relaxed_by": "our DFT code", "origin_choice": 2, "cell": {"a": 6.581, "c": 5.971}, "sites": [["Hf", "4a", 0, 0.75, 0.125], ["Si", "4b", 0, 0.25, 0.375], ["O", "16h", 0, 0.0654, 0.1948]], "starting_structure": "a measured one from the Crystallography Open Database"}, "defect_in_r²SCAN": {"supercell_vectors_Å": [[6.581, -6.581, 5.971], [6.581, 6.581, 5.971], [-6.581, -6.581, 5.971]], "the_16_nearest_atoms_from_the_guest_by_charge_Å": {"+1, not settled": [["O", -1.17, 0.0, 1.5], ["O", 1.19, 0.0, 1.5], ["O", 0.01, -1.95, 0.0], ["O", 0.01, 1.95, 0.0], ["O", -1.95, 0.0, -0.79], ["O", 1.96, 0.0, -0.8], ["Si", 0.01, 0.0, 2.65], ["O", 0.0, 1.29, -2.49], ["O", 0.0, -1.29, -2.5], ["Si", 0.01, -3.22, 1.06], ["Si", 0.01, 3.22, 1.07], ["Si", 0.01, 0.0, -3.45], ["Hf", -3.31, 0.0, 1.06], ["Hf", 3.33, 0.0, 1.06], ["Si", -3.17, 0.0, -1.9], ["Si", 3.19, 0.0, -1.9]], "0": [["O", -1.18, 0.0, 1.53], ["O", 1.19, 0.0, 1.53], ["O", 0.0, -1.95, 0.04], ["O", 0.0, 1.95, 0.04], ["O", -1.97, 0.0, -0.76], ["O", 1.98, 0.0, -0.77], ["Si", 0.0, 0.0, 2.66], ["O", 0.0, -1.29, -2.45], ["O", 0.0, 1.31, -2.46], ["Si", 0.0, 0.0, -3.38], ["Si", 0.0, -3.22, 1.09], ["Si", 0.0, 3.22, 1.09], ["Hf", -3.32, 0.0, 1.07], ["Hf", 3.32, 0.0, 1.07], ["Si", -3.18, 0.0, -1.88], ["Si", 3.18, 0.0, -1.88]], "-1": [["O", 1.98, 0.0, -0.23], ["O", -1.98, 0.0, -0.23], ["O", 0.0, 2.03, 0.53], ["O", 0.0, -2.05, 0.53], ["O", 0.0, -1.24, -1.84], ["O", 0.0, 1.27, -1.87], ["O", 1.29, 0.0, 2.21], ["O", -1.29, 0.0, 2.21], ["Si", 0.0, 0.0, -2.86], ["Si", 0.0, 0.0, 3.16], ["Si", 3.21, 0.0, -1.31], ["Si", -3.21, 0.0, -1.31], ["Hf", 0.0, -3.26, -1.32], ["Hf", 0.0, 3.26, -1.33], ["Si", 0.0, 3.22, 1.64], ["Si", 0.0, -3.24, 1.64]], "-2": [["O", 2.13, 0.0, -0.38], ["O", 0.0, -2.13, 0.38], ["O", 0.0, 2.13, 0.38], ["O", -2.13, 0.0, -0.38], ["O", 0.0, -1.29, -2.05], ["O", 0.0, 1.29, -2.05], ["O", -1.29, 0.0, 2.05], ["O", 1.29, 0.0, 2.06], ["Si", 0.0, 0.0, -3.0], ["Si", 0.0, 0.0, 3.0], ["Hf", 3.24, 0.0, 1.47], ["Hf", 0.0, -3.24, -1.47], ["Hf", 0.0, 3.24, -1.47], ["Hf", -3.24, 0.0, 1.48], ["Si", 3.29, 0.0, -1.48], ["Si", -3.29, 0.0, -1.48]]}}}, "notes": {"on all the methods": ["Charges from +3 to −3 were calculated, in a supercell of 96 atoms whose images lie 11.1 Å apart. There, at one mean-value k-point, away from Γ, VASP relaxed 79 defect structures with PBEsol, and then, with r²SCAN, the best at each charge that the defect held. A relaxation stops, often at its first step in the second functional, once it is predicted to gain under 4 meV more in the first or 8 meV in the second (16 after its first step), and that gain is counted. One that runs out of steps may have up to 50 meV left. The size correction (after Kumagai and Oba) uses a static permittivity of 11.6. Of the structures in PBEsol, 32 began from random distortions, at charges of +1, 0, −1 and −2, and two of these came to no usable end. Where PBEsol left other forms near the best there, the lowest few were relaxed in r²SCAN too. Last, three in PBEsol began from the best structure of a nearby charge. That stage found no clearly lower state that is counted.", "Only the nearest neighbours are listed, so longer bonds may be left out.", "Every value leaves out spin–orbit coupling, which in r²SCAN hardly changes the host's gap.", "The host was relaxed with its symmetry kept. On a coarser k-mesh that both codes took, VASP's gap with the supercell's PAW files differs from our DFT code's in HSE06 by −0.108 eV (−1.5%), and in DD-RSH-CAM by −0.195 eV (−2.2%). The conduction-band bottom is set by our DFT code's gap, so depths below it from VASP's cells would change by as much against VASP's own.", "DD-RSH-CAM's share of exact exchange comes from the electronic permittivity in r²SCAN, and wasn't made self-consistent. Fitted to the screening in the random-phase approximation on r²SCAN's bands, its inverse range is 1.49 Å⁻¹.", "The search can still miss a lower structure. In 91 settled defects of a random sample, twelve further random starting structures at each charge that they held lowered the least energy at some Fermi level by over 0.1 eV in 11, in r²SCAN's first supercell. The median of those falls was 0.4 eV (17% of the gap), and the largest 1.9 eV. Counting unstable charges too, 27 of 424 states fell by over 0.1 eV. This record's values include no such further random structures.", "To scale any error here, 0.1 eV is 1.4% of this crystal's gap in HSE06. The tests and other runs of ours that the methods' notes cite mostly used earlier builds of the programs."], "on r²SCAN": ["Aligned by the mean electrostatic potential, HSE06's valence-band top lies 0.82 eV below r²SCAN's, and its conduction-band bottom 0.48 eV above r²SCAN's, whose gap is 5.95 eV with the supercell's settings. Unless it is said below, a deep level stays put while those edges move, so its depth changes by that edge's shift.", "With r²SCAN, VASP also relaxed the states that are stable or nearly so in a larger supercell, of 252 atoms whose images lie 14.5 Å apart, and corrected them likewise. That changed their energies by −0.04 eV at +1, −0.04 eV at 0, −0.06 eV at −1 and +0.05 eV at −2. The results include those changes, while the structures and the relaxation that follows a capture are the first cell's. Any other charge takes the change of the nearest one that was repeated. Counting from the valence-band top, the first cell alone gave (+1/0) at 0.86 eV; (0/−1) at 1.82 eV; (−1/−2) at 3.11 eV. Not all of that is settled. A still larger cell might move (−1/−2) by up to as much again, either way.", "It isn't clear whether one of its orbitals shifts with a band edge from r²SCAN to HSE06, which leaves its donor level (between 6.39 and 7.21 eV below the conduction-band bottom) unsettled.", "At a charge of +1, with four unpaired electrons and 73% of the atoms' spin on one Mn, it has 6 O at 1.91 to 2.12 Å, where Hf had 8 O at 2.12 to 2.26 Å (of which 2 O are now 2.81 Å away), and lies 0.4 Å off the site. At a charge of 0, with three unpaired electrons and 93% of the atoms' spin on one Mn, it has 6 O at 1.93 to 2.12 Å, where Hf had 8 O at 2.12 to 2.26 Å (of which 2 O are now 2.78 Å away), and lies 0.4 Å off the site. At a charge of −1, with four unpaired electrons and 94% of the atoms' spin on one Mn, it has 6 O at 1.99 to 2.26 Å, where Hf had 8 O at 2.12 to 2.26 Å (of which 2 O are now 2.56 Å away). At a charge of −2, with five unpaired electrons and 96% of the atoms' spin on one Mn, it has 8 O at 2.16 to 2.43 Å, where Hf had 8 O at 2.12 to 2.26 Å.", "At a charge of −1 the defect can capture an electron from the conduction-band bottom, which frees 4.02 eV. The atoms then move, by 2.2 amu^½ Å in mass-weighted distance, and give 1.24 eV to phonons, so the emission peaks at 2.78 eV. Of that relaxation, 0.40 eV is the correction for the cell's size, mostly for the ions' polarisation beyond it. The motion and its forces are only those within the cell. By the forces that set off that motion, the phonons' mean energy is 79 meV, and so the Huang–Rhys factor is 16. That makes the band 0.74 eV wide at half its height in the cold, and 0.77 eV at 300 K. The two states' parabolas cross 1.6 eV up, which is the classical barrier to capture without light. Any error in HSE06's gap passes into these energies. Stiff modes rule the phonons' mean energy, so the Huang–Rhys factor is a lower bound. This isn't the light of a transition within Mn's own d or f shells, which wasn't calculated. The electron is taken from its band's edge, though by this method it first traps itself in this crystal, by 0.55 eV, which would lower the zero-phonon line by as much. In our tests of an earlier version of this method in GaN, emission peaks were 0.15 to 0.9 eV too low, or 4 to 26% of its gap.", "Where Mn has a partly filled d or f shell, its levels are less sure, since r²SCAN misplaces such a shell.", "These numbers aren't settled, and are only for information. With the Fermi level at the valence-band top, the formation energy came out at 2.25 eV at a charge of +1. Counted from the valence-band top, the runs put the level (+1/0) at 0.85 eV.", "No formation energy is given at a charge of +3, where the spin that lay lowest in PBEsol had some of its charge in a band, so that the one that was kept may be an excited state.", "O₂ is taken as no richer than at 1000 K and 1 bar, and all else is at 0 K. With the Fermi level less than 3.18 eV below the conduction-band bottom its energy is below zero, so it would form until it had pushed the Fermi level back.", "HSE06 often makes so wide a gap too narrow, by a few tenths of an eV or, in the widest, by over 2 eV, so levels may lie further from one edge or both than is given, and one just inside the true gap may be missed. The edges' error also passes into the formation energies of charged states, and of those with a shallow or localised carrier.", "The chemical potentials rest on energies at 0 K in r²SCAN, by our DFT code, of the elements, the host and any competing phases, each relaxed within its symmetry and searched for lower magnetic states in small cells. Those phases were picked from lists of known and predicted crystals by earlier calculations and learned potentials' estimates, so one may have been missed. Unmeasured cells that seem to be only the host with a little of the guest weren't counted.", "The formation energy depends only on the difference between the two chemical potentials, and other pairs may give the same."], "on HSE06": ["Our DFT code then relaxed the perfect cell and seven of the defect's structures in HSE06, on the same lattice. The perfect cell's atoms moved by up to 0.01 Å, which gained 0.07 eV, and the defect's structures were given the same moves beforehand. The valence-band top and the gap of 7.24 eV are HSE06's by our DFT code for the crystal's own cell, whose atoms were relaxed likewise, but on a k-mesh and with its symmetry kept. That hardly changed the gap.", "At each structure's end our DFT code searched for a lower electronic state, with the net spin free. The atoms were held in that search, so it can miss a state that is lower only once they have moved. For the states that count it found none more than 0.03 eV lower.", "At a charge of +3 the defect was also relaxed from the structure and spin that it has in DD-RSH-CAM, which gave the state that counts, whose gain on relaxing is from there.", "With r²SCAN, VASP also relaxed the states that are stable or nearly so in a larger supercell, of 252 atoms whose images lie 14.5 Å apart, and corrected them likewise. That changed their energies by −0.04 eV at +1, −0.04 eV at 0, −0.06 eV at −1 and +0.05 eV at −2. HSE06 wasn't run in that cell, and its energies at those charges are given the same changes. A still larger cell might move a level by up to as much again, either way. Any other charge takes the change of the nearest one that was repeated.", "As the Fermi level rises through the gap, the defect's charge seems to go from +3 to +1, then 0, then −1, then −2. (+3/+1) isn't settled: at a charge of +2, a further electron may well be held like the one before it, but this method can't show by how much. Whatever that state's energy, the charges +3 and +1 cross 0.21 eV above the valence-band top and 7.04 eV below the conduction-band bottom. The charge of +1 may not be stable at all, since the state at a charge of +2 may lie lower. (+1/0) isn't settled, and came out 0.55 eV above the valence-band top and 6.70 eV below the conduction-band bottom. (0/−1) isn't settled, and came out 1.30 eV above the valence-band top and 5.94 eV below the conduction-band bottom. (−1/−2) isn't settled, and came out 2.96 eV above the valence-band top and 4.29 eV below the conduction-band bottom.", "Counting from the valence-band top, the study from r²SCAN's energies, in the same gap, has (+1/0) at 0.85 eV; (0/−1) at 1.80 eV; (−1/−2) at 3.22 eV. Not all of that study's levels are settled.", "At a charge of +3, with four unpaired electrons and 71% of the atoms' spin on one Mn, it has 6 O at 1.85 to 2.10 Å, where Hf had 8 O at 2.12 to 2.26 Å (of which 2 O are now 2.58 to 3.48 Å away), and lies 0.4 Å off the site, and one O atom has moved 1.0 Å away from the defect's site, and two O have formed a bond of 1.44 Å. At a charge of +1, with four unpaired electrons and 71% of the atoms' spin on one Mn, it has 6 O at 1.88 to 2.11 Å, where Hf had 8 O at 2.12 to 2.26 Å (of which 2 O are now 2.81 Å away), and lies 0.4 Å off the site. At a charge of 0, with three unpaired electrons and 93% of the atoms' spin on one Mn, it has 6 O at 1.89 to 2.12 Å, where Hf had 8 O at 2.12 to 2.26 Å (of which 2 O are now 2.79 Å away), and lies 0.4 Å off the site. At a charge of −1, with four unpaired electrons and 93% of the atoms' spin on one Mn, it has 6 O at 1.98 to 2.22 Å, where Hf had 8 O at 2.12 to 2.26 Å (of which 2 O are now 2.56 Å away). At a charge of −2, with five unpaired electrons and 92% of the atoms' spin on one Mn, it has 8 O at 2.16 to 2.42 Å, where Hf had 8 O at 2.12 to 2.26 Å.", "The defect's own relaxation in HSE06 gained 0.04 eV at +3, 0.06 eV at +1, 0.04 eV at 0, 0.03 eV at −1 and 0.01 eV at −2.", "The following capture's numbers are only for information, and aren't settled, since its level isn't. At a charge of −1 the defect can capture an electron from the conduction-band bottom, which frees 4.29 eV. Of that relaxation, 0.41 eV is the correction for the cell's size, mostly for the ions' polarisation beyond it. The motion and its forces are only those within the cell. By the forces that set off that motion, the phonons' mean energy is 82 meV, and so the Huang–Rhys factor is 17. That makes the band 0.80 eV wide at half its height in the cold, and 0.84 eV at 300 K. The two states' parabolas cross 1.4 eV up, which is the classical barrier to capture without light. Any error in HSE06's gap passes into these energies.", "Where Mn has a partly filled d or f shell, its levels are less sure, since its starting structures and spins come from semilocal functionals, and a hybrid too can misplace such a shell.", "HSE06 often makes so wide a gap too narrow, by a few tenths of an eV or, in the widest, by over 2 eV, so levels may lie further from one edge or both than is given, and one just inside the true gap may be missed.", "The search can miss holes that are trapped on separate anions, and the hybrid was given a further start for them only where its notes say so, on one choice of atoms. So a state with several holes may lie lower than any here, by some tenths of an eV or more, which would move or add levels on the valence band's side.", "At a charge of +3, some of the holes are in a bond between the host's own O atoms. In HSE06 the lowest such bond that we found in the perfect crystal, calculated likewise, has its own level (+2/0) 0.07 eV below the valence-band top."], "on DD-RSH-CAM": ["Our DFT code then relaxed the perfect cell and six of the defect's structures in DD-RSH-CAM, on the same lattice. The perfect cell's atoms moved by up to 0.01 Å, which gained 0.30 eV, and the defect's structures were given the same moves beforehand. The valence-band top and the gap of 8.89 eV are DD-RSH-CAM's by our DFT code for the crystal's own cell, whose atoms were relaxed likewise, but on a k-mesh and with its symmetry kept. That narrowed the gap by 0.03 eV. DD-RSH-CAM's share of exact exchange falls from 100% at short range to 27% at long range, which is the inverse of the crystal's electronic permittivity, and is half way between at 0.3 Å. Where a band edge is made of d levels whose shell isn't full, DD-RSH-CAM's gap can be far too wide: by 1 to 3 eV in the monoxides from MnO to NiO (Liu et al., 2020, J. Phys.: Condens. Matter 32, 015502). In our tests it is 0.7 eV too wide in TiO₂, whose shell is empty, and in LiCoO₂, whose cobalt has no moment, it is 6.5 eV where HSE06 gives 4.2.", "At each structure's end our DFT code searched for a lower electronic state, with the net spin free. The atoms were held in that search, so it can miss a state that is lower only once they have moved. At a charge of +3 the state that counts is that search's, with four unpaired electrons, and lies 4.89 eV below the state with no net spin from which the search began, which is part of its gain on relaxing.", "With r²SCAN, VASP also relaxed the states that are stable or nearly so in a larger supercell, of 252 atoms whose images lie 14.5 Å apart, and corrected them likewise. That changed their energies by −0.04 eV at +1, −0.04 eV at 0, −0.06 eV at −1 and +0.05 eV at −2. DD-RSH-CAM wasn't run in that cell, and its energies at those charges are given the same changes. A still larger cell might move a level by up to as much again, either way. Any other charge takes the change of the nearest one that was repeated.", "As the Fermi level rises through the gap, the defect's charge seems to go from +3 to +1, then −1, then −2. (+3/+1) isn't settled: at a charge of +2, a further electron may well be held like the one before it, but this method can't show by how much. Whatever that state's energy, the charges +3 and +1 cross 1.25 eV above the valence-band top and 7.65 eV below the conduction-band bottom. The charge of +1 may not be stable at all, since the state at a charge of +2 may lie lower. (+1/−1) isn't settled, and came out 1.60 eV above the valence-band top and 7.30 eV below the conduction-band bottom. It takes more than one electron at once (negative U), and there the charge 0 lies 0.18 eV higher. (−1/−2) isn't settled, and came out 3.34 eV above the valence-band top and 5.55 eV below the conduction-band bottom.", "Counting from the valence-band top, the study from r²SCAN's energies, in HSE06's gap of 7.2 eV, has (+1/0) at 0.85 eV; (0/−1) at 1.80 eV; (−1/−2) at 3.22 eV. That puts (+1/0) 6.39 eV, (0/−1) 5.44 eV and (−1/−2) 4.02 eV below HSE06's conduction-band bottom. Not all of that study's levels are settled.", "At a charge of +3, with four unpaired electrons and 71% of the atoms' spin on one Mn, it has 6 O at 1.85 to 2.12 Å, where Hf had 8 O at 2.13 to 2.26 Å (of which 2 O are now 2.62 to 3.50 Å away), and lies 0.4 Å off the site, and one O atom has moved 1.0 Å away from the defect's site, and two O have formed a bond of 1.43 Å. At a charge of +1, with four unpaired electrons and 71% of the atoms' spin on one Mn, it has 6 O at 1.88 to 2.15 Å, where Hf had 8 O at 2.13 to 2.26 Å (of which 2 O are now 2.71 to 2.95 Å away), and lies 0.5 Å off the site. At a charge of −1, with four unpaired electrons and 95% of the atoms' spin on one Mn, it has 6 O at 1.98 to 2.21 Å, where Hf had 8 O at 2.13 to 2.26 Å (of which 2 O are now 2.56 Å away). At a charge of −2, with five unpaired electrons and 94% of the atoms' spin on one Mn, it has 8 O at 2.18 to 2.42 Å, where Hf had 8 O at 2.13 to 2.26 Å.", "The defect's own relaxation in DD-RSH-CAM gained 8.37 eV at +3, 0.39 eV at +1, 0.05 eV at 0, 0.03 eV at −1 and 0.01 eV at −2.", "The following capture's numbers are only for information, and aren't settled, since its level isn't. At a charge of −1 the defect can capture an electron from the conduction-band bottom, which frees 5.55 eV. Of that relaxation, 0.44 eV is the correction for the cell's size, mostly for the ions' polarisation beyond it. The motion and its forces are only those within the cell. By the forces that set off that motion, the phonons' mean energy is 82 meV, and so the Huang–Rhys factor is 20. That makes the band 0.87 eV wide at half its height in the cold, and 0.90 eV at 300 K. The two states' parabolas cross 2.3 eV up, which is the classical barrier to capture without light. Any error in DD-RSH-CAM's gap passes into these energies.", "Where Mn has a partly filled d or f shell, its levels are less sure, since its starting structures and spins come from semilocal functionals, and a hybrid too can misplace such a shell.", "The search can miss holes that are trapped on separate anions, and the hybrid was given a further start for them only where its notes say so, on one choice of atoms. So a state with several holes may lie lower than any here, by some tenths of an eV or more, which would move or add levels on the valence band's side.", "At a charge of +3, some of the holes are in a bond between the host's own O atoms. In DD-RSH-CAM the lowest such bond that we found in the perfect crystal, calculated likewise, has its own level (+2/0) 0.98 eV above the valence-band top."]}, "run_times": ["HSE06 single point, with a search for lower states, in our DFT code, 2 runs (96 atoms): 448 to 1,810 s each on 8 vCPUs (AMD EPYC, Intel Xeon).", "HSE06 relaxation, with a search for lower states, in our DFT code, 8 runs (96 atoms): 587 to 5,479 s each on 8 vCPUs (AMD EPYC, Intel Xeon).", "HSE06 band edges of the host in our DFT code (12 atoms): 18 s on 16 vCPUs (AMD EPYC).", "HSE06 relaxation of the host's own cell in our DFT code (12 atoms): 39 s on 8 vCPUs (AMD EPYC).", "HSE06 band edges of the host in our DFT code (12 atoms): 88 s on 8 vCPUs (Intel Xeon).", "DD-RSH-CAM single point, with a search for lower states, in our DFT code, 2 runs (96 atoms): 2,568 s each on 8 vCPUs (Intel Xeon).", "DD-RSH-CAM relaxation, with a search for lower states, in our DFT code, 8 runs (96 atoms): 1,277 to 45,462 s each on 8 vCPUs (AMD EPYC, Intel Xeon).", "DD-RSH-CAM band edges of the host in our DFT code (12 atoms): 33 s on 16 vCPUs (AMD EPYC).", "DD-RSH-CAM relaxation of the host's own cell in our DFT code (12 atoms): 637 s on 8 vCPUs (Intel Xeon).", "DD-RSH-CAM band edges of the host in our DFT code (12 atoms): 148 s on 8 vCPUs (Intel Xeon).", "HSE06 single point of a reference in our DFT code, 2 runs (2 to 29 atoms): 61 to 1,838 s each on 8 vCPUs (AMD EPYC).", "r²SCAN single point, with a search for lower states, in our DFT code, 5 runs (96 atoms): 91 to 127 s each on 8 vCPUs (AMD EPYC, Intel Xeon).", "r²SCAN single point of a reference in our DFT code, 2 runs (2 to 29 atoms): 7 to 104 s each on 8 vCPUs (AMD EPYC)."]}